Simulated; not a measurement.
{"formula": "CuAu8Al2", "space_group": "P-1", "property": "electric field gradients and quadrupole couplings", "method": {"name": "r²SCAN", "program": "dft", "known_error": "These runs use's own PAW data, which differ from the ground state's."}, "notes": ["The gradients are for atoms at rest. Vzz is the tensor's principal value of largest size. A coupling is the size of eQVzz/h, for the isotope's tabulated quadrupole moment Q (Stone, IAEA, INDC(NDS)-0833, 2021). A site's number counts its element's sites in the structure's order.", "Spin–orbit coupling is left out, which can move the gradients at and beside Au. In our tests it moved some heavy elements' by next to nothing, and Bi's in Bi₂Se₃ by over half."], "caution": "Some of these results are doubtful; see the notes after them.", "structure": {"cell": {"a": 4.827, "b": 5.98, "c": 7.419, "alpha": 109.3, "beta": 108.28, "gamma": 95.88}, "sites": [["Cu", "1a", 0, 0, 0], ["Au", "2i", 0.1747, 0.9552, 0.373], ["Au", "2i", 0.2175, 0.436, 0.33], ["Au", "2i", 0.2919, 0.6452, 0.0403], ["Au", "2i", 0.3707, 0.8654, 0.767], ["Al", "2i", 0.2616, 0.3753, 0.6727]], "relaxed_in": "r²SCAN", "starting_structure": "a calculated one from the Alexandria database"}, "values": {"sites": {"Cu": {"Vzz_1e21_V_per_m2": 2.53, "asymmetry": 0.19, "isotope": "63Cu", "quadrupole_coupling_size_MHz": 13.5, "highest_NQR_line_MHz": 6.77}, "Au1": {"Vzz_1e21_V_per_m2": 15.8, "asymmetry": 0.8, "Vzz_axis": "at 35° to its shortest bond (to Al)", "isotope": "197Au", "quadrupole_coupling_size_MHz": 209, "highest_NQR_line_MHz": 115}, "Au2": {"Vzz_1e21_V_per_m2": -10.6, "asymmetry": 0.91, "Vzz_axis": "towards a neighbouring Au", "isotope": "197Au", "quadrupole_coupling_size_MHz": 140, "highest_NQR_line_MHz": 78.9}, "Au3": {"Vzz_1e21_V_per_m2": 8.61, "asymmetry": 0.59, "Vzz_axis": "at 57° to its shortest bond (to Al)", "isotope": "197Au", "quadrupole_coupling_size_MHz": 114, "highest_NQR_line_MHz": 60.1}, "Au4": {"Vzz_1e21_V_per_m2": -8.74, "asymmetry": 0.22, "Vzz_axis": "towards a neighbouring Au", "isotope": "197Au", "quadrupole_coupling_size_MHz": 116, "highest_NQR_line_MHz": 58.3}, "Al": {"Vzz_1e21_V_per_m2": 0.87, "asymmetry": 0.86, "isotope": "27Al", "quadrupole_coupling_size_MHz": 3.1, "highest_NQR_line_MHz": 0.838}}}, "ground_state": {"method": "r²SCAN", "program": "dft", "energy_above_hull_meV_per_atom": 31, "magnetic_order": "none"}, "notes_on_the_results": {"notes": ["By Löwdin's projections in the DFT code, Au1's d orbitals hold 9.70 electrons, and dxy + dx²−y² − (dxz + dyz)/2 − dz² is +0.03, with z along the axis of Vzz; Au2's d orbitals hold 9.68 electrons, and dxy + dx²−y² − (dxz + dyz)/2 − dz² is +0.02, with z along the axis of Vzz; Au4's d orbitals hold 9.75 electrons, and dxy + dx²−y² − (dxz + dyz)/2 − dz² is +0.02, with z along the axis of Vzz. These counts move charge from anions to cations, so they compare only between sites with like neighbours, and to about 0.03 electron. A positive imbalance makes Vzz more positive, but uneven p orbitals, which aren't counted, often outweigh it.", "The gradient at Au1, Au2, Au3 and Au4 is less sure than the known error says. Those of linear gold(I) were 11 to 38% too small, and those of square-planar gold(III) up to 1.9 mm/s off, most of all where the measured one is near zero.", "At Cu and Al, a coarser mesh of k-points may change the gradient by up to a quarter, or by 0.04 × 10²¹ V/m² where it is small.", "Where the asymmetry is near 1, Vzz's sign and axis say little."]}, "run_times": {"this_property": ["r²SCAN single point with electric field gradients (11 atoms, 1,144 k-points): 1.9 min on 16 vCPUs (Intel Xeon).", "r²SCAN single point with electric field gradients on a coarser k-mesh as a check (11 atoms, 560 k-points): 49 s on 16 vCPUs (Intel Xeon).", "r²SCAN single point (11 atoms, 560 k-points): 42 s on 16 vCPUs (AMD EPYC).", "Together these used 54 vCPU-minutes."]}}